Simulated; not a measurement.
{"formula": "Ba2Mg7F18", "space_group": "P-1", "property": "electronic permittivity and Born charges", "method": {"name": "HSE06 perturbation theory, with the ions held, on the structure from r²SCAN", "program": "dft", "known_error": "In our tests of HSE06 on 19 crystals without moments, the electronic permittivity was typically 2% from the measured one, and at worst 35% too low."}, "notes": ["The indices and the reflectance, at normal incidence, hold well below the gap and above the vibrations, and the polarisability is by Clausius and Mossotti's relation. A single permittivity is a mean over directions, and the single index and the reflectance follow from the mean electronic permittivity. The principal indices are listed lowest first, and the birefringence is their spread.", "Tensors have x along a and y in the plane of a and b, and a Born tensor is that of the atom at its site's listed position, with a row for each direction of the field. An element's sites are numbered in the structure's order.", "The structure's stability wasn't tested in HSE06.", "The remaining notes are on the crystal's structure and ground state.", "The gap of a halide in r²SCAN is typically 25 to 35% too narrow, by our tests."], "structure": {"cell": {"a": 6.917, "b": 7.177, "c": 7.421, "alpha": 94.48, "beta": 92.65, "gamma": 116.19}, "sites": [["Ba", "2i", 0.3138, 0.6893, 0.1326], ["Mg", "1a", 0, 0, 0], ["Mg", "2i", 0.18, 0.3828, 0.695], ["Mg", "2i", 0.1912, 0.8754, 0.6802], ["Mg", "2i", 0.389, 0.2704, 0.3789], ["F", "2i", 0.0789, 0.2781, 0.9233], ["F", "2i", 0.0955, 0.1312, 0.257], ["F", "2i", 0.1045, 0.6065, 0.7783], ["F", "2i", 0.103, 0.7714, 0.4291], ["F", "2i", 0.2796, 0.0097, 0.9405], ["F", "2i", 0.2901, 0.1734, 0.6183], ["F", "2i", 0.3232, 0.5118, 0.4775], ["F", "2i", 0.4777, 0.5595, 0.8184], ["F", "2i", 0.4933, 0.9213, 0.6805]], "relaxed_in": "r²SCAN", "starting_structure": "a calculated one from the Open Quantum Materials Database"}, "values": {"electronic_permittivity": 2.07, "refractive_index": 1.44, "principal_refractive_indices": [1.434, 1.44, 1.442], "birefringence": 0.008, "reflectance_below_the_gap": 0.032, "electronic_polarisability_Å3_per_formula_unit": 20.6, "electronic_permittivity_tensor": [[2.08, 0, 0], [0, 2.07, 0.01], [0, 0.01, 2.07]], "born_charges_e": [{"site": "Ba", "mean": 2.6, "tensor": [[2.64, 0.02, 0.03], [0.02, 2.59, 0.06], [0.03, 0.05, 2.56]]}, {"site": "Mg1", "mean": 2.03, "tensor": [[2.05, -0.11, -0.06], [-0.07, 2.06, 0], [-0.07, 0, 1.98]]}, {"site": "Mg2", "mean": 1.99, "tensor": [[2.06, 0.04, -0.09], [0.01, 1.92, 0.01], [-0.08, 0.02, 1.99]]}, {"site": "Mg3", "mean": 2.04, "tensor": [[2.0, 0.01, 0.01], [0.02, 2.06, -0.02], [0.02, -0.02, 2.06]]}, {"site": "Mg4", "mean": 2.03, "tensor": [[1.99, 0.01, -0.01], [0, 2.05, 0.01], [-0.05, 0.03, 2.05]]}, {"site": "F1", "mean": -1.09, "tensor": [[-1.07, 0.02, 0.02], [0.02, -1.19, 0.05], [0.01, 0.06, -1.0]]}, {"site": "F2", "mean": -1.04, "tensor": [[-1.16, -0.09, -0.06], [-0.09, -0.9, -0.12], [-0.06, -0.12, -1.06]]}, {"site": "F3", "mean": -1.09, "tensor": [[-1.03, -0.01, 0], [-0.01, -1.19, 0.05], [-0.01, 0.04, -1.05]]}, {"site": "F4", "mean": -1.06, "tensor": [[-1.04, -0.07, 0.02], [-0.07, -0.88, -0.13], [0.02, -0.12, -1.25]]}, {"site": "F5", "mean": -1.1, "tensor": [[-1.16, -0.08, 0.03], [-0.08, -1.1, 0.08], [0.02, 0.08, -1.04]]}, {"site": "F6", "mean": -1.06, "tensor": [[-0.99, 0.08, -0.01], [0.08, -1.14, 0.08], [-0.01, 0.08, -1.06]]}, {"site": "F7", "mean": -1.07, "tensor": [[-0.97, -0.01, 0.02], [-0.01, -1.06, 0.05], [0.03, 0.05, -1.18]]}, {"site": "F8", "mean": -1.1, "tensor": [[-1.18, 0.06, 0.04], [0.07, -1.02, 0.03], [0.05, 0.03, -1.1]]}, {"site": "F9", "mean": -1.07, "tensor": [[-1.12, 0.06, 0.05], [0.07, -1.17, -0.17], [0.06, -0.17, -0.92]]}]}, "ground_state": {"method": "r²SCAN", "program": "dft", "energy_above_hull_meV_per_atom": 0, "magnetic_order": "none"}, "run_times": {"this_property": ["HSE06 single point (27 atoms, 8 k-points): 30 s on 16 vCPUs (Intel Xeon).", "HSE06 DFPT permittivity and Born charges with their ground state (27 atoms, 8 k-points, further k-points of its own for the field's response): 2.2 min on 16 vCPUs (Intel Xeon).", "Together these used 44 vCPU-minutes."]}}